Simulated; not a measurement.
{"material": "amorphous SiO₂/largely crystalline HfO₂ with an oxide layer of 50% Be and 50% Y", "family": "dipole layers between amorphous silica and largely crystalline hafnia", "design": {"dopant": "Be", "codopant": "Y", "share": 50}, "added_cations_1e14_per_cm2": {"Be": 3.63, "Y": 3.63}, "method": "Learned potentials made this structure. NEP89 quenched the two films, and PET-MAD relaxed them, and then, with every mass set to 25 u, melted the middle of the stack at 5000 K, held it at 3200 K for 4.5 ps, cooled it to 1400 K in 9 ps and then to 100 K, and relaxed it. r²SCAN at 500 eV (PAW, Γ point, dipole correction) then relaxed it for up to 12 steps, towards 0.12 eV/Å. Atoms tagged 0 stayed where the potentials put them, and those tagged 2 moved as one body. The undoped stacks' and crystalline oxides' values were calculated beforehand in the DFT code, with the same PAW files. A threshold shift is the vacuum step of a blank, which is the same stack with a layer of HfO₂, less this stack's.", "check_against_measurements": "This method missed its check: for six elements, differences between mean shifts were 0.32 V off, where 0.25 was allowed and predicting no change gives 0.44. That supports a large change's direction, and not its size. The other quantities are unchecked. No measured shift was compared for Be. Measured with Y alone, in other stacks: −0.14 V for 0.1 nm of its oxide, and −0.22 V for 0.7 nm (Zheng et al., IEEE Transactions on Electron Devices, 2022).", "limits": "There is no silicon channel, gate metal or fixed charge, and the layer was put at the interface by hand. The potentials have no explicit long-range electrostatics. PET-MAD's energies favour large dipoles more than r²SCAN's do, so it probably exaggerates differences between layers. The slab's free faces can set its gap. The melt's height is fixed by an assumed volume for each oxide, which the added thickness mostly repeats.", "note": "This is one small glass. Its step scatters from glass to glass by 0.6 to 1.2 V, depending on the layer, so only the mean of many is a prediction. A state's shares are as the DFT code divides it among the atoms, and another division would give other shares.", "zero_of_the_shifts": "The blank only adds HfO₂ to HfO₂, which should shift nothing, yet its vacuum step lies 0.26 ± 0.05 V from that of the stack with no layer, for an unknown cause. So the zero of these shifts is unsure by about that much, and those from the blank were mostly more negative than the measured ones. This layer's mean shift is negative from the blank and positive from the stack with no layer, so the calculation doesn't show which way it moves a threshold.", "threshold_shift_of_all_cells_V": {"mean": -0.148, "standard_error": 0.07, "cells": 128, "mean_from_the_stack_with_no_layer": 0.117}, "r2SCAN": {"vacuum_step_hafnia_less_silica_eV": -1.498, "slab_gap_eV": 4.132, "highest_filled_state_shares": {"O": 0.95, "Si": 0.02, "Hf": 0.01, "Y": 0.02, "Be": 0.0}, "lowest_empty_state_shares": {"O": 0.41, "Si": 0.0, "Hf": 0.59, "Y": 0.0, "Be": 0.0}, "threshold_shift_V": 0.159, "largest_force_left_eV_per_angstrom": 0.17, "dopants": {"Be": {"effective_coordination_number": 3.31, "oxygen_bond_angstrom": 1.604, "share_of_its_oxygens_on_Si": 0.17, "share_of_its_oxygens_on_Hf": 0.83}, "Y": {"effective_coordination_number": 4.87, "oxygen_bond_angstrom": 2.241, "share_of_its_oxygens_on_Si": 0.65, "share_of_its_oxygens_on_Hf": 0.53}}, "Si_O_Si_bridges": 41, "oxygens_on_one_Si": 14, "O_O_bonds": 0}, "structure_from_the_learned_potentials": {"cell_angstrom": [10.5, 10.5, 29.0], "elements": "O Si O O O O Si O O O Si O O O Si O O Si O Si O Si O O O Si O Si Si O Si Si O O O O Si O O O O O Si O O O O O Si Si Si Si O O O O O O O O Si O O Si Si Si O O Si O Si O Hf O O O Hf Hf Hf O O O Hf Hf O O O Hf Hf O O Hf O O O O Hf O O Hf Hf Hf O O O O O O Hf O Hf O O O O O Hf O Hf Hf O Hf O Hf O O O O O O Hf O Hf O O O O O Hf Hf O O O O Y O O O Be O Be O Y Y O O Be O O Y O Be", "tags": "101011110110010110111010100010111101110000100001001010100100000101101100222222211122122112121111122112221122211121212121212121212211221212111211111111111111111111", "positions_angstrom": [[4.604, 8.565, 13.676], [9.276, 6.598, 9.049], [1.623, 10.04, 10.998], [2.996, 5.014, 5.332], [8.096, 2.29, 11.253], [0.153, 6.877, 12.786], [6.532, 0.251, 14.436], [4.016, 9.099, 16.219], [1.563, 6.036, 7.063], [8.976, 6.201, 10.589], [3.924, 7.927, 15.05], [9.256, 2.443, 7.617], [2.486, 1.594, 9.057], [6.072, 8.576, 11.375], [8.118, 1.306, 7.506], [8.322, 10.15, 10.799], [3.365, 4.593, 11.685], [5.619, 5.34, 8.603], [4.114, 10.467, 11.722], [3.119, 9.599, 10.717], [4.992, 0.756, 14.21], [3.418, 9.474, 7.586], [0.914, 2.383, 16.05], [8.483, 7.932, 8.531], [5.078, 6.382, 12.509], [4.455, 5.193, 6.035], [5.246, 6.572, 5.673], [1.819, 4.564, 6.4], [4.795, 7.954, 12.18], [4.248, 5.209, 7.693], [0.531, 3.22, 14.663], [1.073, 2.219, 9.735], [6.631, 9.735, 15.654], [10.155, 1.32, 9.958], [0.328, 7.123, 8.996], [8.38, 8.008, 12.338], [7.473, 9.222, 11.857], [10.118, 2.296, 13.647], [0.644, 3.569, 8.904], [4.739, 2.2, 7.749], [10.146, 8.079, 6.622], [4.772, 8.794, 7.01], [9.195, 6.618, 12.168], [6.522, 4.073, 8.084], [7.016, 1.912, 6.472], [3.622, 9.763, 9.189], [6.17, 6.789, 8.131], [3.498, 8.073, 11.221], [5.922, 2.996, 6.993], [5.887, 7.631, 6.758], [8.434, 1.176, 10.195], [8.675, 8.676, 7.105], [8.554, 5.441, 13.092], [8.685, 10.321, 7.154], [1.47, 2.642, 11.286], [0.257, 4.085, 6.297], [2.465, 3.141, 6.921], [5.858, 4.054, 12.728], [2.119, 8.528, 7.439], [7.323, 1.287, 8.92], [10.026, 3.853, 7.75], [3.101, 0.407, 6.853], [5.366, 3.873, 5.733], [4.965, 4.965, 11.716], [0.922, 7.451, 7.502], [3.823, 0.788, 13.077], [2.401, 0.48, 13.814], [9.201, 5.213, 8.15], [2.566, 3.336, 12.317], [5.452, 5.18, 10.19], [3.167, 1.871, 7.601], [7.318, 8.254, 6.268], [9.641, 2.434, 22.138], [8.286, 9.438, 23.599], [3.036, 5.934, 23.609], [8.286, 5.934, 23.6], [9.654, 5.933, 22.131], [6.985, 4.182, 23.238], [9.654, 9.436, 22.13], [9.454, 5.906, 19.948], [3.729, 3.956, 18.079], [4.779, 6.643, 15.501], [1.739, 7.684, 23.238], [6.991, 7.685, 23.23], [9.688, 7.613, 18.033], [8.228, 0.698, 21.648], [5.836, 2.436, 23.666], [0.205, 2.48, 18.147], [8.131, 7.731, 19.4], [2.978, 4.177, 21.657], [1.65, 2.458, 19.642], [1.732, 0.686, 23.246], [6.904, 9.49, 19.276], [9.228, 6.909, 15.417], [7.36, 7.842, 17.401], [7.171, 10.226, 13.07], [0.4, 7.844, 14.538], [0.584, 2.434, 23.668], [5.507, 4.182, 21.854], [5.869, 9.238, 17.428], [2.524, 4.351, 19.524], [4.402, 5.935, 22.136], [0.258, 4.182, 21.855], [5.846, 5.94, 23.658], [0.67, 4.434, 18.48], [9.379, 2.461, 19.974], [2.99, 7.687, 21.654], [5.506, 0.688, 21.854], [4.39, 2.436, 22.145], [1.721, 6.352, 19.399], [2.776, 0.645, 19.547], [0.8, 9.148, 16.371], [5.847, 9.433, 23.66], [9.324, 0.732, 17.967], [5.517, 7.686, 21.842], [5.708, 3.336, 16.528], [6.985, 0.687, 23.237], [3.934, 0.798, 17.826], [4.401, 9.436, 22.138], [7.531, 2.665, 16.408], [3.028, 2.437, 23.626], [3.18, 7.773, 19.587], [8.229, 4.176, 21.65], [8.131, 4.199, 19.557], [0.595, 5.938, 23.662], [4.104, 9.559, 20.075], [3.035, 9.438, 23.61], [4.152, 2.23, 20.077], [0.258, 0.689, 21.855], [2.977, 0.698, 21.659], [5.034, 2.431, 18.295], [4.857, 7.607, 18.392], [1.733, 4.182, 23.245], [8.278, 2.436, 23.617], [6.902, 5.908, 19.338], [0.269, 7.685, 21.845], [9.355, 9.442, 19.947], [8.241, 7.687, 21.644], [7.922, 0.788, 19.42], [0.109, 9.533, 18.189], [1.719, 9.196, 19.342], [0.594, 9.432, 23.661], [4.207, 5.883, 20.033], [7.635, 4.356, 15.176], [0.43, 0.459, 12.504], [10.365, 9.523, 13.841], [2.379, 7.619, 14.718], [1.871, 3.619, 13.751], [5.411, 6.33, 19.114], [6.768, 2.722, 19.498], [8.717, 7.422, 16.748], [10.233, 4.534, 15.034], [8.096, 3.281, 13.076], [2.354, 0.196, 16.05], [3.773, 2.318, 12.585], [8.792, 3.534, 17.713], [0.283, 5.868, 19.017], [1.347, 0.714, 17.982], [6.665, 1.068, 17.663], [5.525, 4.837, 14.844], [7.415, 1.631, 14.693], [8.98, 5.405, 14.779]]}, "structure_after_r2SCAN": {"cell_angstrom": [10.5, 10.5, 29.0], "elements": "O Si O O O O Si O O O Si O O O Si O O Si O Si O Si O O O Si O Si Si O Si Si O O O O Si O O O O O Si O O O O O Si Si Si Si O O O O O O O O Si O O Si Si Si O O Si O Si O Hf O O O Hf Hf Hf O O O Hf Hf O O O Hf Hf O O Hf O O O O Hf O O Hf Hf Hf O O O O O O Hf O Hf O O O O O Hf O Hf Hf O Hf O Hf O O O O O O Hf O Hf O O O O O Hf Hf O O O O Y O O O Be O Be O Y Y O O Be O O Y O Be", "tags": "101011110110010110111010100010111101110000100001001010100100000101101100222222211122122112121111122112221122211121212121212121212211221212111211111111111111111111", "positions_angstrom": [[4.461, 8.718, 13.6], [9.276, 6.598, 9.049], [1.554, 10.169, 10.942], [2.996, 5.014, 5.332], [8.142, 2.224, 11.279], [0.057, 6.987, 12.703], [6.459, 0.368, 14.303], [3.818, 9.4, 16.085], [1.563, 6.036, 7.063], [8.92, 6.218, 10.569], [3.756, 8.153, 14.986], [9.256, 2.443, 7.617], [2.486, 1.594, 9.057], [5.967, 8.664, 11.321], [8.118, 1.306, 7.506], [8.307, 10.108, 10.718], [3.297, 4.716, 11.585], [5.619, 5.34, 8.603], [4.035, 10.574, 11.654], [3.038, 9.679, 10.689], [4.936, 0.894, 14.081], [3.418, 9.474, 7.586], [0.776, 2.591, 15.923], [8.483, 7.932, 8.531], [4.991, 6.488, 12.499], [4.455, 5.193, 6.035], [5.246, 6.572, 5.673], [1.819, 4.564, 6.4], [4.692, 8.06, 12.14], [4.248, 5.209, 7.693], [0.46, 3.455, 14.543], [1.068, 2.211, 9.708], [6.546, 9.811, 15.481], [10.145, 1.32, 9.917], [0.328, 7.123, 8.996], [8.215, 8.018, 12.33], [7.394, 9.269, 11.793], [10.038, 2.519, 13.557], [0.644, 3.569, 8.904], [4.739, 2.2, 7.749], [10.146, 8.079, 6.622], [4.772, 8.794, 7.01], [9.096, 6.674, 12.133], [6.522, 4.073, 8.084], [7.016, 1.912, 6.472], [3.622, 9.763, 9.189], [6.17, 6.789, 8.131], [3.379, 8.152, 11.209], [5.922, 2.996, 6.993], [5.887, 7.631, 6.758], [8.433, 1.148, 10.176], [8.675, 8.676, 7.105], [8.465, 5.496, 13.052], [8.685, 10.321, 7.154], [1.426, 2.7, 11.243], [0.257, 4.085, 6.297], [2.465, 3.141, 6.921], [5.776, 4.172, 12.718], [2.119, 8.528, 7.439], [7.323, 1.287, 8.92], [10.026, 3.853, 7.75], [3.101, 0.407, 6.853], [5.366, 3.873, 5.733], [4.893, 5.068, 11.693], [0.922, 7.451, 7.502], [3.746, 0.926, 12.986], [2.3, 0.668, 13.699], [9.201, 5.213, 8.15], [2.518, 3.455, 12.235], [5.457, 5.238, 10.191], [3.167, 1.871, 7.601], [7.318, 8.254, 6.268], [9.276, 2.727, 21.908], [7.921, 9.731, 23.368], [2.67, 6.227, 23.378], [7.92, 6.226, 23.369], [9.289, 6.226, 21.901], [6.619, 4.474, 23.007], [9.288, 9.728, 21.899], [9.118, 6.155, 19.756], [3.416, 4.306, 17.85], [4.644, 6.9, 15.465], [1.374, 7.977, 23.008], [6.626, 7.978, 22.999], [9.539, 7.707, 17.923], [7.862, 0.991, 21.418], [5.471, 2.729, 23.436], [-0.129, 2.862, 17.954], [7.839, 7.925, 19.212], [2.612, 4.469, 21.427], [1.33, 2.822, 19.42], [1.366, 0.979, 23.015], [6.594, 9.659, 19.13], [9.046, 7.052, 15.297], [7.219, 8.052, 17.246], [7.112, 10.358, 12.938], [0.231, 7.996, 14.434], [0.218, 2.727, 23.437], [5.141, 4.475, 21.623], [5.66, 9.444, 17.224], [2.181, 4.721, 19.276], [4.036, 6.227, 21.905], [-0.107, 4.475, 21.625], [5.481, 6.232, 23.428], [0.367, 4.806, 18.209], [9.04, 2.741, 19.763], [2.625, 7.979, 21.423], [5.14, 0.981, 21.623], [4.024, 2.728, 21.914], [1.391, 6.696, 19.181], [2.375, 0.964, 19.333], [0.455, 9.386, 16.202], [5.482, 9.726, 23.429], [8.769, 1.157, 17.618], [5.151, 7.979, 21.611], [5.53, 3.539, 16.328], [6.619, 0.98, 23.006], [3.355, 1.234, 17.547], [4.036, 9.729, 21.907], [7.326, 2.722, 16.398], [2.662, 2.73, 23.396], [2.869, 8.082, 19.343], [7.863, 4.468, 21.419], [7.805, 4.473, 19.332], [0.229, 6.231, 23.432], [3.739, 9.884, 19.834], [2.67, 9.73, 23.379], [3.853, 2.489, 19.839], [-0.108, 0.982, 21.624], [2.611, 0.991, 21.428], [4.613, 2.717, 18.01], [4.588, 7.876, 18.205], [1.368, 4.474, 23.014], [7.913, 2.729, 23.387], [6.559, 6.162, 19.145], [-0.097, 7.978, 21.614], [9.018, 9.765, 19.689], [7.876, 7.979, 21.414], [7.512, 0.999, 19.212], [-0.261, 9.816, 17.976], [1.391, 9.465, 19.046], [0.228, 9.724, 23.43], [3.863, 6.173, 19.817], [7.615, 4.393, 15.108], [0.305, 0.643, 12.389], [10.241, 9.665, 13.666], [2.206, 7.838, 14.692], [1.83, 3.77, 13.657], [5.078, 6.589, 18.904], [6.478, 2.96, 19.07], [8.565, 7.571, 16.622], [10.264, 4.814, 14.942], [7.974, 3.34, 13.03], [2.001, 0.465, 15.901], [3.73, 2.446, 12.468], [8.533, 3.914, 17.517], [-0.074, 6.316, 18.685], [0.827, 0.999, 17.89], [6.113, 1.091, 17.508], [5.573, 5.155, 14.765], [7.333, 1.732, 14.652], [8.908, 5.504, 14.713]]}, "run_times": ["melt and quench of 2 cells with the learned potential PET-MAD, 64 runs (162 atoms): 2,547 to 5,842 s each on 4 vCPUs (AMD EPYC, Intel Xeon).", "r²SCAN relaxation, 128 runs (162 atoms): 96 to 943 s each on 16 vCPUs (AMD EPYC, Intel Xeon).", "HSE06 single point, 4 runs (162 atoms): 410 to 901 s each on 16 vCPUs (AMD EPYC, Intel Xeon)."]}